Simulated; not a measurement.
{"formula": "AmSbO4", "space_group": "P2_1/c", "property": "altermagnetism and spin splitting", "method": {"name": "r²SCAN", "program": "dft", "known_error": "Its classing of a given order agreed with a second analysis for all 137 antiferromagnets in our tests, so it is as sure as the calculated order and structure."}, "notes": ["These values belong to the calculated collinear order, which may well not be the real one, and another order would have others.", "The values leave out spin–orbit coupling.", "The remaining notes are on the crystal's structure and ground state.", "Rough estimates, from structures that learned potentials relaxed, put some other structures of this formula higher, and DFT didn't calculate them.", "Nearly all the compounds of Am from which the hull is built are copies of like elements' compounds, so a missing competing phase is likelier than usual.", "A partly filled 5f shell has several states in r²SCAN, and a calculation can end in one that is up to 0.1 eV per atom above the lowest, with another gap and another ranking of the magnetic orders. In our tests against measurement, r²SCAN bound trivalent americium too weakly, by about 0.8 eV for each Am atom, and tetravalent by 0.4. So it can make americium divalent where it really isn't.", "The moments on americium are the spins alone, without the orbital moment. In trivalent americium, the usual kind, the orbital moment cancels the spin, so americium may really have no moment.", "r²SCAN puts the filled 5f levels of americium too high and the empty ones too low, so the real gap may be much wider than r²SCAN's, as it was by 1.5 to 2 eV in our tests of three dioxides.", "The ground state's two gaps alone don't show whether spin–orbit coupling has inverted the bands.", "With spin–orbit coupling a gap in r²SCAN is usually too narrow, unless the bands are inverted, so it needn't be nearer the real one than the gap without.", "r²SCAN can choose the wrong magnetic order, or give one to a crystal that really has none."], "caution": "Some of these results are doubtful; see the notes after them.", "values": {"is_altermagnet": false, "largest_spin_moment_within_a_sphere_μB": 5.4, "best_other_order_less_best_altermagnet_meV_per_magnetic_atom": -0.3}, "structure": {"cell": {"a": 7.697, "b": 5.462, "c": 7.656, "beta": 100.29}, "sites": [["Am", "4e", 0.1454, 0.2291, 0.3986], ["Sb", "4e", 0.3371, 0.7327, 0.1976], ["O", "4e", 0.1221, 0.5179, 0.1696], ["O", "4e", 0.1653, -0.003, 0.1322], ["O", "4e", 0.3302, 0.6408, 0.9437], ["O", "4e", 0.4424, 0.0844, 0.8007]], "relaxed_in": "r²SCAN", "starting_structure": "a guess, made by putting other elements into another crystal's structure, with its cell estimated from like compounds, by learned potentials and a fit to DFT's volumes"}, "ground_state": {"method": "r²SCAN", "program": "dft", "energy_above_hull_meV_per_atom": 0, "magnetic_order": "antiferromagnetic", "kind_of_order_is_decided_in_this_method": false}, "notes_on_the_results": {"notes": ["In the calculated order, spins are opposed in all of the Am–Am pairs at 3.83 Å and in all at 3.86 Å. The real crystal's pattern can be another.", "It isn't an altermagnet, since an inversion takes one spin's atoms to the other's, which makes the two spins' bands the same at every k-point. Of the orders that were searched, the best altermagnet lies within 1 meV per Am of it, which is too close to rank. That compares the best order of each sort on the structure and k-points of the search's rougher runs, and so leaves out what each gains by relaxing.", "The remaining notes are on the crystal's structure and ground state.", "The magnetic order is undecided, since the lowest states are too close to rank with confidence.", "The gap depends on the order: in r²SCAN and on the same k-points, another state, with a net moment of 3.0 μB per formula unit, has a gap that is 0.11 eV narrower."]}}